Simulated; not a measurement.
{"formula": "BaCa2F8", "space_group": "C2/m", "property": "effective masses", "method": {"name": "r²SCAN without spin–orbit coupling or phonons, as the bare bands' conductivity masses, averaged over each edge's carriers at 300 K", "program": "The DFT code and BoltzTraP2 26.3.1"}, "notes": ["A carrier's mass is the harmonic mean over directions.", "The distance to the next band is the least at one k-point, among the states within 0.1 eV of the edge.", "A density-of-states mass gives the effective density of states at 300 K, and can lie under the conductivity mass where a band isn't parabolic.", "Values are capped at 50 mₑ. A heavier mass is only rough, and the interpolation's noise can make it far too light.", "Coordinates of k are in the reciprocal axes of the conventional cell.", "The remaining notes are on the crystal's structure and ground state.", "The gap of a halide in r²SCAN is typically 25 to 35% too narrow, by our tests."], "caution": "Some of these results are doubtful; see the notes after them.", "structure": {"cell": {"a": 6.823, "b": 11.217, "c": 4.233, "beta": 90.22}, "sites": [["Ba", "2a", 0, 0, 0], ["Ca", "4h", 0, 0.2863, 0.5], ["F", "4g", 0, 0.2399, 0], ["F", "4i", 0.4325, 0, 0.8631], ["F", "8j", 0.2071, 0.1208, 0.4954]], "relaxed_in": "r²SCAN", "starting_structure": "a calculated one from the Alexandria database"}, "values": {"electron_mass_mₑ": 42, "electron_masses_by_direction_mₑ": {"at 5° from the normal to the ab plane": 17, "across that direction": "over 50"}, "electron_density_of_states_mass_mₑ": 22, "effective_density_of_conduction_states_at_300_K_per_cm3": 2.5e+21, "conduction_bottom_at": "zone-boundary point k = (0, 0, 0.5)", "distance_to_the_next_conduction_band_eV": "over 5", "hole_mass_mₑ": 5.7, "hole_masses_by_direction_mₑ": {"along b": 2.5, "at 13° from the normal to the ab plane": 13, "at 13° from a": 16}, "hole_density_of_states_mass_mₑ": 14, "effective_density_of_valence_states_at_300_K_per_cm3": 1.3e+21, "valence_top_at": "zone-boundary point k = (0, 1, 0)", "distance_to_the_next_valence_band_eV": 0.01}, "ground_state": {"method": "r²SCAN", "program": "dft", "energy_above_hull_meV_per_atom": 87, "magnetic_order": "none"}, "notes_on_the_results": {"notes": ["Electrons, whose edge lies at the zone-boundary point k = (0, 0, 0.5): 17.0 mₑ at 5° from the normal to the ab plane and 160 across that direction, with a harmonic mean of 42.0. Their density-of-states mass, with all bands and valleys, is 21.5 mₑ. At the edge's own wavevector, the next band lies 7.52 eV higher. Among the states within 0.1 eV of the edge, that vertical distance falls to about 6.70 eV.", "HSE06 puts the valence top near k = (0.01, 0, −0.1), so the holes' masses may differ from these.", "The gap of these bands, 1.35 eV, is well under HSE06's with spin–orbit coupling, 2.83, so their edges may be other states than the real ones, or have other shapes."], "on_the_method": {"known_error": "We have no test on bands as narrow as its electrons' and holes', whose masses depend strongly on the functional, and whose real carriers often hop as small polarons."}}, "run_times": {"this_property": ["r²SCAN single point with band energies (11 atoms, 60 k-points, bands at 100 k-points): 18 s on 4 vCPUs (AMD EPYC).", "r²SCAN single point with band energies, 4 runs (11 atoms, 60 k-points): from 12 s (bands at 320 k-points) to 14 s (bands at 302 k-points) on 16 vCPUs (AMD EPYC), summing to 52 s.", "BoltzTraP2, band interpolation and Boltzmann transport (11 atoms, 7 bands, 624 irreducible k-points): 11 s on 4 vCPUs (AMD EPYC).", "Together these used 16 vCPU-minutes."]}}